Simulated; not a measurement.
{"material": "amorphous SiO₂/largely crystalline HfO₂ with an oxide layer of 50% B and 50% Sc, at 10.9×10¹⁴ cations/cm²", "family": "thinner and thicker dipole layers between amorphous silica and largely crystalline hafnia", "design": {"dopant": "Sc", "codopant": "B", "share": 50, "cations": 12}, "added_cations_1e14_per_cm2": {"B": 5.44, "Sc": 5.44}, "method": "Learned potentials made this structure. NEP89 quenched the two films, and PET-MAD relaxed them, and then, with every mass set to 25 u, melted the middle of the stack at 5000 K, held it at 3200 K for 4.5 ps, cooled it to 1400 K in 9 ps and then to 100 K, and relaxed it. r²SCAN at 500 eV (PAW, Γ point, dipole correction) then relaxed it for up to 12 steps, towards 0.12 eV/Å. Atoms tagged 0 stayed where the potentials put them, and those tagged 2 moved as one body. The undoped stacks' and crystalline oxides' values were calculated beforehand in the DFT code, with the same PAW files. A threshold shift is the vacuum step of a blank, which is the same stack with a layer of HfO₂, less this stack's. The blank's layer has as many cations as this one. What HSE06 adds to the blank is taken from a blank with eight. No cell was tested for whether bonds still join the silica to the hafnia.", "check_against_measurements": "At this dose the method failed its check. With La, Al and Y, mean shifts from the blank were 0.37 V off, where predicting no shift gives 0.29, though the three came out in the measured order. From the stack with no layer, which wasn't the check's zero, they were 0.20 V off. The measured values were interpolated or scaled from other doses, and the other elements and quantities are unchecked at this one. No measured shift was compared for B. Measured with Sc alone, in other stacks: −0.05 V for a whole film of its oxide, with fixed charge taken out (Adachi et al., ECS Transactions 11(4), 157, 2007).", "limits": "There is no silicon channel, gate metal or fixed charge, and the layer was put at the interface by hand. The potentials have no explicit long-range electrostatics. PET-MAD's energies favour large dipoles more than r²SCAN's do, so it probably exaggerates differences between layers. The slab's free faces can set its gap. The melt's height is fixed by an assumed volume for each oxide, which the added thickness mostly repeats.", "note": "This is one small glass. Its step scatters from glass to glass by 0.6 to 1.2 V, depending on the layer, so only the mean of many is a prediction. A state's shares are as the DFT code divides it among the atoms, and another division would give other shares.", "zero_of_the_shifts": "The blank only adds HfO₂ to HfO₂, which should shift nothing, yet its vacuum step lies 0.41 ± 0.05 V from that of the stack with no layer, for an unknown cause. So the zero of these shifts is unsure by about that much, and those from the blank were mostly more negative than the measured ones. This layer's mean shift is negative from the blank and positive from the stack with no layer, so the calculation doesn't show which way it moves a threshold.", "threshold_shift_of_all_cells_V": {"mean": -0.246, "standard_error": 0.081, "cells": 127, "mean_from_the_stack_with_no_layer": 0.161}, "r2SCAN": {"vacuum_step_hafnia_less_silica_eV": -0.867, "slab_gap_eV": 4.019, "highest_filled_state_shares": {"Si": 0.02, "O": 0.94, "Hf": 0.01, "B": 0.01, "Sc": 0.02}, "lowest_empty_state_shares": {"Si": 0.0, "O": 0.38, "Hf": 0.61, "B": 0.01, "Sc": 0.0}, "threshold_shift_V": 0.128, "largest_force_left_eV_per_angstrom": 0.103, "dopants": {"B": {"effective_coordination_number": 3.26, "oxygen_bond_angstrom": 1.412, "share_of_its_oxygens_on_Si": 0.3, "share_of_its_oxygens_on_Hf": 0.5}, "Sc": {"effective_coordination_number": 5.23, "oxygen_bond_angstrom": 2.103, "share_of_its_oxygens_on_Si": 0.33, "share_of_its_oxygens_on_Hf": 0.59}}, "Si_O_Si_bridges": 41, "oxygens_on_one_Si": 14, "O_O_bonds": 0}, "structure_from_the_learned_potentials": {"cell_angstrom": [10.5, 10.5, 31.0], "elements": "Si O O Si Si Si Si O O Si Si O Si O O O O O O Si O O Si O O O O Si O Si O Si O O O O O O Si O O O Si O Si O Si Si O Si O Si Si O O Si O O O O O O O Si O Si O O O O O O O O O O Hf O O O O O O Hf Hf O Hf Hf Hf Hf O Hf O O Hf Hf Hf O O O O O O Hf Hf O O O O O O O Hf O O Hf O O O O O Hf O Hf O O O O O O O Hf O Hf O Hf Hf O O O Hf O Hf Hf O O B O Sc O O O O B O Sc Sc O O O O B Sc Sc O O O B Sc B O O O B", "tags": "111001111100101010001101100110101000101010111000011100101001101101110101111211211211111112111211211121221121112122111221211122121221121121112211111111111111111111111111111111", "positions_angstrom": [[10.09, 2.356, 15.716], [4.629, 4.976, 10.458], [3.913, 7.339, 10.692], [3.596, 3.694, 6.767], [5.059, 10.08, 8.586], [8.563, 4.642, 11.956], [0.642, 6.633, 14.078], [8.318, 0.43, 11.958], [9.649, 6.555, 13.556], [1.148, 9.542, 13.721], [6.963, 6.134, 8.354], [6.933, 4.547, 8.644], [9.426, 9.958, 11.274], [4.485, 0.013, 5.376], [3.861, 5.788, 12.874], [4.47, 0.942, 7.89], [3.231, 3.324, 13.619], [0.477, 1.61, 8.034], [4.698, 9.013, 7.439], [1.615, 8.083, 7.225], [0.226, 6.848, 15.713], [10.338, 5.894, 9.465], [4.222, 6.594, 6.72], [10.199, 4.564, 11.629], [8.069, 3.632, 10.795], [10.227, 4.294, 7.376], [6.672, 10.283, 8.753], [4.603, 8.668, 11.216], [3.774, 5.198, 15.497], [5.058, 1.201, 6.373], [7.93, 5.861, 16.672], [3.952, 9.093, 5.975], [10.031, 10.486, 9.881], [4.401, 7.62, 5.439], [2.312, 8.982, 6.016], [0.42, 6.954, 7.153], [0.221, 9.912, 15.01], [8.428, 6.353, 7.651], [4.435, 3.484, 9.86], [5.656, 6.439, 7.462], [0.106, 9.973, 12.474], [4.059, 3.789, 8.314], [4.241, 2.587, 12.569], [3.588, 2.75, 11.055], [7.226, 3.246, 9.531], [4.502, 2.638, 5.923], [7.608, 0.792, 7.854], [0.862, 3.185, 7.851], [8.03, 2.126, 8.726], [7.472, 7.529, 11.046], [2.51, 10.377, 14.016], [0.716, 4.867, 10.38], [9.959, 5.845, 7.892], [2.048, 3.235, 6.75], [8.781, 8.482, 11.069], [10.395, 0.1, 8.287], [6.906, 7.188, 9.572], [1.39, 3.783, 9.277], [3.802, 5.15, 6.118], [4.404, 0.991, 12.834], [7.592, 9.564, 14.125], [8.996, 0.065, 7.425], [1.569, 5.323, 14.08], [3.584, 5.887, 11.274], [0.916, 9.347, 8.026], [3.129, 4.89, 14.013], [5.791, 2.599, 9.871], [4.49, 9.766, 10.032], [6.688, 1.162, 6.538], [2.026, 5.55, 11.028], [2.917, 7.122, 7.634], [6.206, 8.48, 11.658], [3.284, 8.017, 22.023], [6.142, 4.557, 20.676], [4.676, 9.102, 19.594], [6.784, 0.232, 25.624], [5.115, 3.189, 19.331], [2.083, 8.7, 19.592], [8.714, 6.009, 23.984], [0.708, 6.713, 20.789], [0.906, 1.944, 16.592], [9.978, 3.968, 23.242], [10.258, 2.118, 14.151], [9.627, 5.137, 17.528], [10.495, 8.347, 19.424], [4.528, 1.1, 18.974], [8.495, 10.312, 17.514], [2.669, 6.897, 20.566], [0.225, 2.334, 22.179], [5.312, 5.809, 24.493], [9.965, 9.504, 20.896], [5.604, 2.245, 22.626], [5.146, 4.746, 17.792], [3.625, 9.4, 24.452], [6.048, 10.233, 20.579], [10.398, 5.901, 22.623], [7.651, 7.587, 23.278], [1.791, 0.965, 18.738], [4.126, 2.823, 21.245], [6.315, 3.859, 15.059], [6.697, 4.81, 25.467], [0.303, 6.884, 17.953], [0.417, 7.51, 23.748], [5.544, 9.851, 24.433], [3.129, 4.872, 17.472], [6.044, 6.168, 22.539], [7.458, 2.675, 23.534], [4.537, 1.931, 16.734], [6.353, 1.853, 20.704], [4.932, 9.852, 14.349], [2.036, 2.472, 23.368], [8.822, 7.035, 21.666], [2.789, 0.544, 23.196], [6.11, 7.879, 24.604], [9.5, 3.781, 16.133], [6.002, 5.599, 16.069], [1.292, 3.488, 20.849], [6.43, 0.264, 22.816], [4.67, 4.096, 23.47], [5.179, 7.564, 16.758], [3.558, 6.54, 24.996], [2.931, 3.96, 22.34], [1.445, 7.945, 13.58], [6.207, 8.96, 15.586], [8.593, 9.266, 23.895], [9.937, 0.8, 23.339], [6.538, 0.091, 16.744], [8.949, 2.396, 25.573], [1.129, 4.446, 17.582], [1.885, 5.635, 22.961], [4.505, 1.286, 24.02], [8.207, 2.269, 19.562], [1.953, 8.211, 16.73], [8.226, 0.924, 24.454], [7.13, 8.53, 21.311], [10.253, 9.406, 22.785], [8.351, 4.051, 24.669], [4.183, 0.214, 21.658], [9.043, 2.265, 21.294], [3.146, 6.473, 18.628], [2.508, 7.667, 23.751], [1.503, 9.599, 23.5], [2.931, 0.01, 20.034], [0.913, 2.766, 18.771], [3.752, 9.216, 12.426], [3.109, 3.405, 18.784], [0.888, 7.4, 16.809], [3.539, 10.281, 17.235], [3.778, 8.315, 17.885], [4.074, 5.536, 21.227], [10.392, 9.562, 17.848], [1.616, 0.717, 21.469], [7.077, 1.8, 14.085], [4.242, 0.938, 17.586], [9.426, 3.992, 19.079], [6.467, 2.084, 16.203], [8.515, 7.18, 15.096], [7.572, 0.126, 19.303], [7.836, 6.104, 11.701], [6.79, 2.758, 18.164], [5.718, 3.242, 12.717], [8.134, 7.79, 20.678], [6.46, 0.189, 12.954], [1.439, 10.458, 16.785], [6.595, 7.012, 14.718], [7.975, 4.013, 13.316], [9.701, 1.501, 18.573], [6.797, 3.268, 13.717], [9.129, 0.552, 13.968], [5.474, 5.418, 21.454], [8.154, 8.617, 16.481], [8.509, 7.746, 19.405], [8.845, 1.237, 16.069], [3.826, 10.209, 13.449]]}, "structure_after_r2SCAN": {"cell_angstrom": [10.5, 10.5, 31.0], "elements": "Si O O Si Si Si Si O O Si Si O Si O O O O O O Si O O Si O O O O Si O Si O Si O O O O O O Si O O O Si O Si O Si Si O Si O Si Si O O Si O O O O O O O Si O Si O O O O O O O O O O Hf O O O O O O Hf Hf O Hf Hf Hf Hf O Hf O O Hf Hf Hf O O O O O O Hf Hf O O O O O O O Hf O O Hf O O O O O Hf O Hf O O O O O O O Hf O Hf O Hf Hf O O O Hf O Hf Hf O O B O Sc O O O O B O Sc Sc O O O O B Sc Sc O O O B Sc B O O O B", "tags": "111001111100101010001101100110101000101010111000011100101001101101110101111211211211111112111211211121221121112122111221211122121221121121112211111111111111111111111111111111", "positions_angstrom": [[10.203, 2.352, 15.693], [4.652, 5.007, 10.434], [3.919, 7.371, 10.709], [3.596, 3.694, 6.767], [5.059, 10.08, 8.586], [8.605, 4.641, 11.945], [0.731, 6.652, 14.075], [8.368, 0.419, 11.966], [9.746, 6.601, 13.537], [1.216, 9.551, 13.72], [6.963, 6.134, 8.354], [6.933, 4.547, 8.644], [9.472, 9.947, 11.278], [4.485, 0.013, 5.376], [3.916, 5.788, 12.858], [4.47, 0.942, 7.89], [3.308, 3.334, 13.662], [0.477, 1.61, 8.034], [4.698, 9.013, 7.439], [1.615, 8.083, 7.225], [0.328, 6.855, 15.708], [10.351, 5.895, 9.464], [4.222, 6.594, 6.72], [10.237, 4.553, 11.625], [8.095, 3.632, 10.789], [10.227, 4.294, 7.376], [6.672, 10.283, 8.753], [4.649, 8.68, 11.225], [3.864, 5.221, 15.495], [5.058, 1.201, 6.373], [8.055, 5.848, 16.652], [3.952, 9.093, 5.975], [10.058, 10.487, 9.886], [4.401, 7.62, 5.439], [2.312, 8.982, 6.016], [0.42, 6.954, 7.153], [0.286, 9.9, 15.011], [8.428, 6.353, 7.651], [4.449, 3.506, 9.861], [5.656, 6.439, 7.462], [0.16, 9.949, 12.471], [4.059, 3.789, 8.314], [4.298, 2.609, 12.585], [3.62, 2.797, 11.088], [7.235, 3.252, 9.532], [4.502, 2.638, 5.923], [7.608, 0.792, 7.854], [0.862, 3.185, 7.851], [8.03, 2.126, 8.726], [7.508, 7.525, 11.041], [2.571, 10.398, 14.023], [0.739, 4.872, 10.374], [9.959, 5.845, 7.892], [2.048, 3.235, 6.75], [8.82, 8.476, 11.06], [10.395, 0.1, 8.287], [6.926, 7.183, 9.575], [1.39, 3.783, 9.277], [3.802, 5.15, 6.118], [4.469, 1.01, 12.837], [7.643, 9.585, 14.127], [8.996, 0.065, 7.425], [1.644, 5.334, 14.077], [3.607, 5.906, 11.263], [0.916, 9.347, 8.026], [3.206, 4.908, 14.024], [5.799, 2.612, 9.881], [4.508, 9.774, 10.04], [6.688, 1.162, 6.538], [2.052, 5.565, 11.011], [2.917, 7.122, 7.634], [6.249, 8.464, 11.654], [3.414, 7.926, 22.036], [6.267, 4.478, 20.687], [4.793, 9.06, 19.584], [6.9, 0.151, 25.626], [5.225, 3.144, 19.321], [2.206, 8.651, 19.616], [8.83, 5.927, 23.986], [0.834, 6.646, 20.783], [1.005, 1.914, 16.583], [10.094, 3.887, 23.244], [10.361, 2.099, 14.13], [9.757, 5.119, 17.52], [10.619, 8.308, 19.423], [4.647, 1.058, 18.984], [8.609, 10.313, 17.5], [2.792, 6.831, 20.558], [0.338, 2.255, 22.183], [5.427, 5.727, 24.495], [10.072, 9.427, 20.916], [5.717, 2.175, 22.622], [5.261, 4.719, 17.789], [3.74, 9.319, 24.454], [6.172, 10.165, 20.58], [10.514, 5.821, 22.623], [7.766, 7.505, 23.279], [1.895, 0.924, 18.739], [4.238, 2.757, 21.244], [6.404, 3.866, 15.073], [6.812, 4.729, 25.469], [0.442, 6.855, 17.952], [0.532, 7.428, 23.749], [5.66, 9.77, 24.435], [3.253, 4.824, 17.472], [6.146, 6.088, 22.539], [7.574, 2.594, 23.536], [4.644, 1.924, 16.771], [6.479, 1.784, 20.71], [4.994, 9.892, 14.388], [2.152, 2.39, 23.37], [8.939, 6.94, 21.672], [2.904, 0.462, 23.198], [6.225, 7.798, 24.606], [9.646, 3.789, 16.108], [6.129, 5.617, 16.089], [1.4, 3.423, 20.861], [6.545, 0.183, 22.818], [4.786, 4.014, 23.472], [5.306, 7.561, 16.773], [3.673, 6.459, 24.997], [3.04, 3.882, 22.347], [1.548, 7.961, 13.59], [6.292, 8.976, 15.587], [8.708, 9.185, 23.897], [10.052, 0.719, 23.341], [6.654, 0.096, 16.741], [9.064, 2.314, 25.575], [1.253, 4.419, 17.576], [2.0, 5.553, 22.963], [4.62, 1.205, 24.022], [8.323, 2.228, 19.568], [2.062, 8.204, 16.73], [8.342, 0.843, 24.456], [7.248, 8.436, 21.296], [10.368, 9.317, 22.803], [8.466, 3.97, 24.67], [4.308, 0.151, 21.654], [9.163, 2.238, 21.293], [3.271, 6.432, 18.619], [2.623, 7.586, 23.753], [1.618, 9.517, 23.502], [3.048, -0.024, 20.027], [1.018, 2.728, 18.746], [3.843, 9.239, 12.455], [3.228, 3.366, 18.784], [1.0, 7.387, 16.806], [3.65, 10.257, 17.248], [3.884, 8.275, 17.888], [4.194, 5.465, 21.219], [10.5, 9.531, 17.856], [1.734, 0.643, 21.472], [7.16, 1.809, 14.085], [4.352, 0.91, 17.603], [9.544, 3.944, 19.046], [6.573, 2.084, 16.196], [8.615, 7.199, 15.095], [7.691, 0.065, 19.297], [7.883, 6.108, 11.703], [6.911, 2.716, 18.166], [5.777, 3.251, 12.738], [8.258, 7.698, 20.679], [6.507, 0.222, 12.964], [1.548, 10.428, 16.784], [6.698, 7.022, 14.726], [8.039, 4.016, 13.314], [9.804, 1.456, 18.566], [6.866, 3.28, 13.727], [9.198, 0.557, 13.955], [5.588, 5.342, 21.455], [8.257, 8.62, 16.47], [8.655, 7.643, 19.412], [8.946, 1.255, 16.056], [3.899, 10.233, 13.472]]}, "run_times": ["melt and quench of 2 cells with the learned potential PET-MAD, 64 runs (174 atoms): 3,039 to 5,379 s each on 4 vCPUs (AMD EPYC).", "r²SCAN relaxation, 127 runs (174 atoms): 98 to 826 s each on 16 vCPUs (AMD EPYC, Intel Xeon).", "HSE06 single point, 4 runs (174 atoms): 584 to 919 s each on 16 vCPUs (AMD EPYC, Intel Xeon)."]}